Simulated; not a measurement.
{"formula": "Ti3VN4", "space_group": "Pm-3m", "property": "core-level shift in X-ray photoemission", "of": {"line": "Ti 2p", "reference": "titanium, in space group 194"}, "method": {"name": "r²SCAN without spin–orbit coupling, with a core electron lifted to the Fermi level on one atom in a supercell of 64 atoms, and the valence electrons relaxed (ΔSCF). Our own script subtracts the reference crystal's result", "program": "VASP 6.6.1", "known_error": "Our only tests on magnets were ten lines of Fe, Co, Ni, NiO, Co₃Sn₂S₂, CuBi₂O₄ and VN (to which r²SCAN gives moments), of which divalent Cu's lay 1.5 eV below the measured one, and the others from 0.7 below to 0.4 above, while in ionic oxides without moments most lines were about 1 eV too high."}, "notes": ["A positive shift is a higher binding energy than the reference's. The initial-state part is from the level's depth in the ground state, and the screening part is positive where the hole is screened less well than in the reference. Satellites, vibrations and surfaces are left out.", "The level's depth is from the crystal's own cell, and the screening part from two runs of the supercell with the same settings, with the hole and without. There the hole's atom is a species of its own, and the others may have softer PAW files.", "The reference was calculated at its measured structure.", "The remaining notes are on the crystal's structure and ground state.", "r²SCAN can give a metal moments that are too large, or that the real one lacks, and can choose the wrong order."], "values": {"binding_energy_from_the_fermi_level_eV": 454.87, "binding_energy_shift_eV": 1.07, "initial_state_part_eV": 1.14, "screening_part_eV": -0.07, "counted_from": "the Fermi level", "reference_counted_from": "the Fermi level"}, "structure": {"cell": {"a": 4.22}, "sites": [["Ti", "3c", 0, 0.5, 0.5], ["V", "1a", 0, 0, 0], ["N", "1b", 0.5, 0.5, 0.5], ["N", "3d", 0.5, 0, 0]], "relaxed_in": "r²SCAN", "starting_structure": "an ordered model of a disordered alloy, made by putting other elements into a structure from the Materials Project or the Crystallography Open Database and relaxing it with the learned potential PET-OMat"}, "ground_state": {"method": "r²SCAN", "program": "our DFT code", "energy_above_hull_meV_per_atom": 1, "magnetic_order": "antiferromagnetic"}, "notes_on_the_results": {"notes": ["The spins were started in the crystal's antiferromagnetic order. The reference, titanium, is calculated with no moments allowed, so any shift includes what the moments themselves do."]}, "run_times": {"this_property": ["VASP, r²SCAN ground state with its core levels, 2 runs: 37 s (2 atoms, 6,776 k-points) and 6.4 min (16 atoms, 9×9×9 k-mesh, spin-polarised) on 16 vCPUs.", "VASP, r²SCAN ΔSCF core-level binding energy from a ground state and a core-hole run, 2 runs: 8.3 min (36 atoms, 4×4×4 k-mesh) and 13 min (64 atoms, 54 k-points, spin-polarised) on 16 vCPUs (AMD EPYC).", "Together these used 7.5 vCPU-hours.", "Its runs, timed or not, include those on its reference."]}}